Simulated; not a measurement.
{"material": "Si₀.₉₀₆₂₅Sn₀.₀₉₃₇₅/Si₀.₄₀₆₂₅Ge₀.₅₉₃₇₅ on Si₀.₅Ge₀.₅(001)", "family": "junctions of silicon, germanium and tin", "design": {"substrate": "Si0.5Ge0.5", "face": "001", "first": "Si0.90625Sn0.09375", "second": "Si0.40625Ge0.59375"}, "junction": "Si₀.₉₀₆₂₅Sn₀.₀₉₃₇₅/Si₀.₄₀₆₂₅Ge₀.₅₉₃₇₅ on Si₀.₅Ge₀.₅(001)", "substrate": "Si0.5Ge0.5", "face": "001", "method": "VASP 6.6.1. Each layer is strained to the substrate's lattice and relaxed in r²SCAN+rVV10. Its band edges are HSE06's, plus the shift that spin–orbit coupling gives the valence edge in r²SCAN. A superlattice of the two, relaxed in r²SCAN, lines them up. An alloy's conduction edge is the centre of its lowest unfolded valley. In both layers, high levels have a lower weight in that centre, which falls to nothing between 1.2 and 1.6 eV above the mean energy of the lower half of the valley's weight. In both layers, the small cell gives only each valley's mean over its equivalent points, which is split as the same strain splits it in the parent crystals, by their HSE06 runs. A parent with no gap, or with no run under this sign of strain, takes a similar crystal's splitting. In group IV, X keeps the small cell's own splitting. An alloy's valence edge comes from the centre of its cell's three top levels, split again by the standard three-band formula, with its parents' calculated splitting under this strain and the cell's own strength of spin–orbit coupling.", "check_against_measurements": {"summary": "Against 19 measured junctions on (001), the barrier for holes missed by 0.10 eV on average, which passed narrowly. Most were measured by only one laboratory each, 17 have pure silicon as one side, and only three differ in tin, by up to 10%. The four barriers for electrons all join silicon to alloys with at most 35% germanium, so those in germanium-rich or tin alloys are unchecked, as are junctions of germanium with its tin alloys, the (110) face and the gaps.", "properties": {"barrier for holes": {"bar": "met", "least_change_taken_as_resolved": "0.2 eV"}, "barrier for electrons": {"bar": "missed, with only four measured junctions against the six needed, though those were 0.05 eV off on average", "least_change_taken_as_resolved": "0.2 eV"}}}, "limits": "The atoms are at rest and the interfaces abrupt. Each layer is taken as coherent and uniform, whether or not it could be grown so. This method's gaps are mostly too small, by up to about 0.3 eV in cubic III–V compounds, 0.5 in cubic II–VI ones and 0.9 in ZnO, so it can close a narrow gap that is really open. Against the centre of the top levels in cells of 256 atoms, in r²SCAN without spin–orbit coupling, an alloy's valence edge was mostly within 0.04 eV, but up to 0.12 too low in alloys of very unlike anions, whose highest, partly localised level lay up to 0.18 above it. The small cell also mixes the valleys, so the conduction edge can lie 0.3 eV or more above the cell's lowest level, and is then uncertain by about 0.1. The check against measurements was made without the lower weight of high levels or the parents' splitting of the valleys, so it doesn't test those steps.", "definition": "A barrier is the step in energy that a carrier meets in passing from the first layer into the second, as the mean of the superlattice's two interfaces. For electrons it is the second layer's conduction edge less the first's, and for holes the first layer's valence edge less the second's.", "barriers_eV": {"HSE06": {"electrons": 0.265, "holes": null}, "HSE06 with spin–orbit coupling": {"electrons": 0.265, "holes": null}}, "alignment_as_calculated": null, "first_layer": {"material": "Si0.90625Sn0.09375", "cell": "one special quasirandom structure of 32 atoms", "unstrained_a_by_Vegards_law_A": 5.535, "mean_strain_in_plane_percent": 0.11, "strain_along_growth_axis_percent": -0.18, "mean_tensile_stress_in_plane_GPa": 0.3, "mean_bond_lengths_A": {"Si–Si": 2.37, "Si–Sn": 2.527, "Sn–Sn": 2.691}, "band_gap_eV": {"HSE06": 0.946, "HSE06 with spin–orbit coupling": 0.892}, "HSE06_valleys_above_conduction_edge_eV": {"Δ": [0.02, 0.02, 0.0], "X": [0.13, 0.15, 0.03], "L": [0.84, 0.84, 0.84, 0.84], "Γ": [1.87]}, "splitting_of_top_two_valence_bands_from_its_parents_under_this_strain_eV": 0.009, "small_cells_own_highest_level_above_the_valence_edge_eV": null, "structure_before_relaxing": {"cell_A": [[7.836, 0.0, 0.0], [0.0, 7.836, 0.0], [0.0, 0.0, 11.059]], "symbols": ["Si", "Si", "Si", "Si", "Si", "Si", "Si", "Si", "Si", "Si", "Si", "Si", "Si", "Si", "Si", "Si", "Si", "Si", "Si", "Si", "Si", "Si", "Sn", "Si", "Si", "Si", "Si", "Si", "Si", "Sn", "Si", "Sn"], "positions_A": [[0.0, 0.0, 0.691], [1.959, 0.0, 2.074], [1.959, 1.959, 3.456], [0.0, 1.959, 4.838], [0.0, 0.0, 6.221], [1.959, 0.0, 7.603], [1.959, 1.959, 8.985], [0.0, 1.959, 10.368], [0.0, 3.918, 0.691], [1.959, 3.918, 2.074], [1.959, 5.877, 3.456], [0.0, 5.877, 4.838], [0.0, 3.918, 6.221], [1.959, 3.918, 7.603], [1.959, 5.877, 8.985], [0.0, 5.877, 10.368], [3.918, 0.0, 0.691], [5.877, 0.0, 2.074], [5.877, 1.959, 3.456], [3.918, 1.959, 4.838], [3.918, 0.0, 6.221], [5.877, 0.0, 7.603], [5.877, 1.959, 8.985], [3.918, 1.959, 10.368], [3.918, 3.918, 0.691], [5.877, 3.918, 2.074], [5.877, 5.877, 3.456], [3.918, 5.877, 4.838], [3.918, 3.918, 6.221], [5.877, 3.918, 7.603], [5.877, 5.877, 8.985], [3.918, 5.877, 10.368]]}, "structure_after_relaxing": {"cell_A": [[7.836, 0.0, 0.0], [0.0, 7.836, 0.0], [0.0, 0.0, 11.05]], "symbols": ["Si", "Si", "Si", "Si", "Si", "Si", "Si", "Si", "Si", "Si", "Si", "Si", "Si", "Si", "Si", "Si", "Si", "Si", "Si", "Si", "Si", "Si", "Sn", "Si", "Si", "Si", "Si", "Si", "Si", "Sn", "Si", "Sn"], "positions_A": [[0.042, -0.009, 0.742], [1.942, -0.004, 2.128], [1.94, 1.938, 3.451], [0.02, 1.937, 4.801], [0.024, 0.001, 6.16], [1.94, 0.014, 7.571], [1.951, 1.955, 8.986], [0.132, 1.951, 10.485], [0.022, 3.94, 0.719], [1.941, 3.921, 2.128], [1.957, 5.895, 3.432], [0.036, 5.89, 4.782], [0.133, 3.908, 6.063], [1.935, 3.898, 7.564], [1.849, 5.875, 8.872], [0.033, 5.903, 10.377], [3.883, 0.091, 0.843], [5.897, 0.019, 2.103], [5.896, 1.959, 3.479], [3.896, 1.937, 4.806], [3.898, -0.023, 6.188], [5.9, -0.077, 7.469], [5.867, 1.852, 9.093], [3.772, 1.947, 10.497], [3.897, 3.832, 0.819], [5.895, 3.898, 2.101], [5.876, 5.875, 3.452], [3.879, 5.888, 4.784], [3.779, 3.926, 6.093], [5.892, 4.001, 7.472], [6.007, 6.001, 8.969], [3.904, 5.896, 10.374]]}}, "second_layer": {"material": "Si0.40625Ge0.59375", "cell": "one special quasirandom structure of 32 atoms", "unstrained_a_by_Vegards_law_A": 5.561, "mean_strain_in_plane_percent": -0.36, "strain_along_growth_axis_percent": 0.03, "mean_tensile_stress_in_plane_GPa": -0.4, "mean_bond_lengths_A": {"Ge–Ge": 2.436, "Si–Ge": 2.393, "Si–Si": 2.361}, "band_gap_eV": {"HSE06": 1.003, "HSE06 with spin–orbit coupling": 0.936}, "HSE06_valleys_above_conduction_edge_eV": {"Δ": [0.0, 0.0, 0.06], "X": [0.15, 0.12, 0.11], "L": [0.34, 0.34, 0.34, 0.34], "Γ": [1.24]}, "splitting_of_top_two_valence_bands_from_its_parents_under_this_strain_eV": 0.032, "small_cells_own_highest_level_above_the_valence_edge_eV": 0.003, "structure_before_relaxing": {"cell_A": [[7.836, 0.0, 0.0], [0.0, 7.836, 0.0], [0.0, 0.0, 11.16]], "symbols": ["Si", "Si", "Ge", "Ge", "Ge", "Si", "Si", "Ge", "Ge", "Ge", "Ge", "Ge", "Ge", "Si", "Ge", "Ge", "Si", "Ge", "Si", "Ge", "Ge", "Si", "Ge", "Si", "Si", "Ge", "Ge", "Si", "Ge", "Ge", "Si", "Si"], "positions_A": [[0.0, 0.0, 0.697], [1.959, 0.0, 2.092], [1.959, 1.959, 3.487], [0.0, 1.959, 4.882], [0.0, 0.0, 6.277], [1.959, 0.0, 7.672], [1.959, 1.959, 9.067], [0.0, 1.959, 10.462], [0.0, 3.918, 0.697], [1.959, 3.918, 2.092], [1.959, 5.877, 3.487], [0.0, 5.877, 4.882], [0.0, 3.918, 6.277], [1.959, 3.918, 7.672], [1.959, 5.877, 9.067], [0.0, 5.877, 10.462], [3.918, 0.0, 0.697], [5.877, 0.0, 2.092], [5.877, 1.959, 3.487], [3.918, 1.959, 4.882], [3.918, 0.0, 6.277], [5.877, 0.0, 7.672], [5.877, 1.959, 9.067], [3.918, 1.959, 10.462], [3.918, 3.918, 0.697], [5.877, 3.918, 2.092], [5.877, 5.877, 3.487], [3.918, 5.877, 4.882], [3.918, 3.918, 6.277], [5.877, 3.918, 7.672], [5.877, 5.877, 9.067], [3.918, 5.877, 10.462]]}, "structure_after_relaxing": {"cell_A": [[7.836, 0.0, 0.0], [0.0, 7.836, 0.0], [0.0, 0.0, 11.125]], "symbols": ["Si", "Si", "Ge", "Ge", "Ge", "Si", "Si", "Ge", "Ge", "Ge", "Ge", "Ge", "Ge", "Si", "Ge", "Ge", "Si", "Ge", "Si", "Ge", "Ge", "Si", "Ge", "Si", "Si", "Ge", "Ge", "Si", "Ge", "Ge", "Si", "Si"], "positions_A": [[0.025, -0.0, 0.709], [1.971, -0.007, 2.03], [1.966, 1.925, 3.436], [-0.023, 1.95, 4.852], [-0.004, 0.004, 6.321], [1.975, 0.024, 7.676], [1.995, 1.955, 9.03], [0.035, 1.925, 10.417], [-0.005, 3.919, 0.684], [1.997, 3.927, 2.052], [1.994, 5.914, 3.459], [0.013, 5.885, 4.876], [0.027, 3.913, 6.292], [1.972, 3.893, 7.68], [1.989, 5.88, 9.034], [-0.023, 5.912, 10.423], [3.894, 0.004, 0.662], [5.867, 0.026, 2.053], [5.869, 1.953, 3.464], [3.94, 1.946, 4.856], [3.92, -0.024, 6.286], [5.86, -0.028, 7.682], [5.843, 1.926, 9.057], [3.887, 1.952, 10.439], [3.921, 3.915, 0.636], [5.837, 3.891, 2.076], [5.845, 5.882, 3.488], [3.907, 5.889, 4.878], [3.891, 3.939, 6.256], [5.865, 3.948, 7.687], [5.846, 5.911, 9.063], [3.937, 5.886, 10.444]]}}, "superlattice_before_relaxing": {"cell_A": [[7.836, 0.0, 0.0], [0.0, 7.836, 0.0], [0.0, 0.0, 33.263]], "symbols": ["Si", "Si", "Si", "Si", "Si", "Si", "Si", "Si", "Si", "Si", "Si", "Si", "Si", "Si", "Si", "Si", "Si", "Si", "Si", "Si", "Si", "Si", "Sn", "Si", "Si", "Si", "Si", "Si", "Si", "Sn", "Si", "Sn", "Si", "Si", "Si", "Si", "Si", "Si", "Si", "Si", "Si", "Si", "Si", "Si", "Si", "Si", "Si", "Si", "Si", "Si", "Ge", "Ge", "Ge", "Si", "Si", "Ge", "Ge", "Ge", "Ge", "Ge", "Ge", "Si", "Ge", "Ge", "Si", "Ge", "Si", "Ge", "Ge", "Si", "Ge", "Si", "Si", "Ge", "Ge", "Si", "Ge", "Ge", "Si", "Si", "Si", "Si", "Ge", "Ge", "Ge", "Ge", "Ge", "Ge", "Si", "Ge", "Si", "Ge", "Si", "Ge", "Ge", "Si"], "positions_A": [[0.042, 7.827, 0.742], [1.942, 7.833, 2.128], [1.94, 1.938, 3.451], [0.02, 1.937, 4.801], [0.024, 0.001, 6.16], [1.94, 0.014, 7.571], [1.951, 1.955, 8.986], [0.132, 1.951, 10.485], [0.022, 3.94, 0.719], [1.941, 3.921, 2.128], [1.957, 5.895, 3.432], [0.036, 5.89, 4.782], [0.133, 3.908, 6.063], [1.935, 3.898, 7.564], [1.849, 5.875, 8.872], [0.033, 5.903, 10.377], [3.883, 0.091, 0.843], [5.897, 0.019, 2.103], [5.896, 1.959, 3.479], [3.896, 1.937, 4.806], [3.898, 7.813, 6.188], [5.9, 7.759, 7.469], [5.867, 1.852, 9.093], [3.772, 1.947, 10.497], [3.897, 3.832, 0.819], [5.895, 3.898, 2.101], [5.876, 5.875, 3.452], [3.879, 5.888, 4.784], [3.779, 3.926, 6.093], [5.892, 4.001, 7.472], [6.007, 6.001, 8.969], [3.904, 5.896, 10.374], [0.042, 7.827, 11.792], [1.942, 7.833, 13.178], [1.94, 1.938, 14.501], [0.02, 1.937, 15.851], [0.022, 3.94, 11.769], [1.941, 3.921, 13.178], [1.957, 5.895, 14.482], [0.036, 5.89, 15.832], [3.883, 0.091, 11.894], [5.897, 0.019, 13.154], [5.896, 1.959, 14.529], [3.896, 1.937, 15.856], [3.897, 3.832, 11.869], [5.895, 3.898, 13.151], [5.876, 5.875, 14.503], [3.879, 5.888, 15.834], [0.025, 7.836, 17.284], [1.971, 7.829, 18.605], [1.966, 1.925, 20.011], [7.813, 1.95, 21.427], [7.832, 0.004, 22.897], [1.975, 0.024, 24.251], [1.995, 1.955, 25.605], [0.035, 1.925, 26.992], [7.831, 3.919, 17.259], [1.997, 3.927, 18.627], [1.994, 5.914, 20.034], [0.013, 5.885, 21.451], [0.027, 3.913, 22.867], [1.972, 3.893, 24.255], [1.989, 5.88, 25.609], [7.813, 5.912, 26.998], [3.894, 0.004, 17.238], [5.867, 0.026, 18.628], [5.869, 1.953, 20.039], [3.94, 1.946, 21.432], [3.92, 7.812, 22.862], [5.86, 7.809, 24.257], [5.843, 1.926, 25.632], [3.887, 1.952, 27.014], [3.921, 3.915, 17.211], [5.837, 3.891, 18.651], [5.845, 5.882, 20.063], [3.907, 5.889, 21.454], [3.891, 3.939, 22.831], [5.865, 3.948, 24.262], [5.846, 5.911, 25.638], [3.937, 5.886, 27.019], [0.025, 7.836, 28.409], [1.971, 7.829, 29.73], [1.966, 1.925, 31.136], [7.813, 1.95, 32.552], [7.831, 3.919, 28.384], [1.997, 3.927, 29.752], [1.994, 5.914, 31.159], [0.013, 5.885, 32.576], [3.894, 0.004, 28.362], [5.867, 0.026, 29.753], [5.869, 1.953, 31.164], [3.94, 1.946, 32.557], [3.921, 3.915, 28.336], [5.837, 3.891, 29.776], [5.845, 5.882, 31.188], [3.907, 5.889, 32.579]]}, "superlattice_after_relaxing": {"cell_A": [[7.836, 0.0, 0.0], [0.0, 7.836, 0.0], [0.0, 0.0, 33.263]], "symbols": ["Si", "Si", "Si", "Si", "Si", "Si", "Si", "Si", "Si", "Si", "Si", "Si", "Si", "Si", "Si", "Si", "Si", "Si", "Si", "Si", "Si", "Si", "Sn", "Si", "Si", "Si", "Si", "Si", "Si", "Sn", "Si", "Sn", "Si", "Si", "Si", "Si", "Si", "Si", "Si", "Si", "Si", "Si", "Si", "Si", "Si", "Si", "Si", "Si", "Si", "Si", "Ge", "Ge", "Ge", "Si", "Si", "Ge", "Ge", "Ge", "Ge", "Ge", "Ge", "Si", "Ge", "Ge", "Si", "Ge", "Si", "Ge", "Ge", "Si", "Ge", "Si", "Si", "Ge", "Ge", "Si", "Ge", "Ge", "Si", "Si", "Si", "Si", "Ge", "Ge", "Ge", "Ge", "Ge", "Ge", "Si", "Ge", "Si", "Ge", "Si", "Ge", "Ge", "Si"], "positions_A": [[-0.022, 7.841, 0.746], [1.965, 7.839, 2.026], [1.978, 1.924, 3.398], [0.029, 1.931, 4.738], [0.031, 0.008, 6.132], [1.937, 0.018, 7.561], [1.949, 1.957, 8.98], [0.14, 1.95, 10.487], [-0.005, 3.906, 0.758], [1.968, 3.907, 2.077], [1.959, 5.903, 3.369], [0.055, 5.89, 4.762], [0.143, 3.896, 6.029], [1.93, 3.893, 7.551], [1.845, 5.875, 8.857], [0.039, 5.908, 10.371], [3.941, -0.025, 0.735], [5.872, -0.011, 2.117], [5.862, 1.957, 3.455], [3.892, 1.932, 4.805], [3.893, 7.81, 6.182], [5.905, 7.761, 7.454], [5.868, 1.851, 9.092], [3.764, 1.947, 10.498], [3.925, 3.936, 0.735], [5.87, 3.921, 2.107], [5.877, 5.87, 3.477], [3.862, 5.891, 4.768], [3.771, 3.928, 6.082], [5.899, 3.997, 7.452], [6.011, 6.002, 8.958], [3.9, 5.898, 10.365], [0.058, 7.825, 11.801], [1.941, 7.829, 13.234], [1.931, 1.97, 14.535], [-0.005, 1.938, 15.882], [0.026, 3.946, 11.763], [1.935, 3.934, 13.189], [1.96, 5.873, 14.552], [-0.021, 5.905, 15.845], [3.863, 0.092, 11.9], [5.895, 0.025, 13.126], [5.907, 1.954, 14.509], [3.923, 1.962, 15.84], [3.892, 3.835, 11.871], [5.9, 3.9, 13.139], [5.874, 5.889, 14.467], [3.937, 5.88, 15.862], [0.01, 7.83, 17.226], [1.966, 7.832, 18.557], [1.961, 1.923, 19.983], [7.814, 1.948, 21.419], [7.834, 0.004, 22.898], [1.975, 0.025, 24.259], [1.995, 1.953, 25.62], [0.038, 1.923, 27.018], [7.817, 3.932, 17.216], [1.991, 3.927, 18.592], [1.994, 5.919, 20.004], [0.019, 5.887, 21.442], [0.029, 3.913, 22.866], [1.972, 3.891, 24.263], [1.989, 5.881, 25.623], [7.815, 5.913, 27.023], [3.907, 0.009, 17.2], [5.869, 0.021, 18.608], [5.873, 1.952, 20.022], [3.938, 1.944, 21.414], [3.918, 7.815, 22.86], [5.859, 7.808, 24.264], [5.842, 1.924, 25.65], [3.883, 1.949, 27.039], [3.934, 3.914, 17.191], [5.841, 3.899, 18.641], [5.844, 5.885, 20.06], [3.901, 5.892, 21.444], [3.887, 3.939, 22.826], [5.864, 3.948, 24.269], [5.845, 5.912, 25.654], [3.935, 5.886, 27.042], [0.03, 7.834, 28.446], [1.972, 7.824, 29.787], [1.97, 1.929, 31.193], [7.803, 1.957, 32.607], [7.835, 3.918, 28.415], [1.999, 3.928, 29.797], [1.995, 5.905, 31.228], [-0.006, 5.873, 32.639], [3.889, 0.002, 28.398], [5.865, 0.026, 29.789], [5.866, 1.956, 31.203], [3.951, 1.95, 32.625], [3.918, 3.915, 28.364], [5.835, 3.887, 29.803], [5.843, 5.875, 31.22], [3.927, 5.879, 32.647]]}, "notes_on_the_results": {"why_null": "Values of holes, small_cells_own_highest_level_above_the_valence_edge_eV and alignment_as_calculated that aren't known to be sound are left out."}, "run_times": ["r²SCAN+rVV10 relaxation of a strained layer in VASP, 2 runs (32 atoms): 1,490 to 1,641 s each on 16 vCPUs (AMD EPYC, Intel Xeon).", "r²SCAN and HSE06 levels of a strained layer in VASP, 2 runs (32 atoms): 703 to 2,499 s each on 16 vCPUs (AMD EPYC, Intel Xeon).", "r²SCAN levels of a strained layer, without and with spin–orbit coupling, in VASP, 2 runs (32 atoms): 215 to 800 s each on 16 vCPUs (AMD EPYC).", "r²SCAN relaxation of the superlattice in VASP (96 atoms): 1,202 s on 60 vCPUs (AMD EPYC)."]}